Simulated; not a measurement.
{"formula": "Ti3Rh6Al", "space_group": "P2_1/m", "property": "orbital make-up of the electronic states", "method": {"name": "r²SCAN, with Löwdin's projections of the states", "program": "our DFT code", "known_error": "In our tests on 61 crystals, our DFT code and VASP agreed within 0.05 eV on a centre and 1 point on a share nine times in ten, but another choice of orbitals often changes a share by 10 to 60% of itself, and typically moves a centre by 0.1 eV, or by 0.3 for an early metal's d and 0.7 for a metal's p."}, "notes": ["Our DFT code projects the states on free atoms' orbitals, made orthogonal by Löwdin's method, and our own script averages over energy, so counts and shares are approximate.", "A shell's centre is the mean energy of the middle 80% of its filled states, over all its element's atoms, and its marks are the means around their 10% and 90% points. Its count includes its share of the bonds, so a formally empty shell has one too.", "Energies are from the Fermi level, and states are counted down to −12 eV, or −17 for Ti 3d and Al 3p. A shell may have gaps between its marks, so its centre is a mean and needn't be a level. Weight in a distant band can pull a mark far out, and the centre too.", "Densities of states are of both spins, and are converged to about 5%, except beside narrow peaks and in dips. Those at the Fermi level are averaged over about 0.1 eV, so beside a steep edge they take in its tail.", "The rest of the states lies in shells that aren't named, such as most elements' outer s, or in no orbital, as between the atoms. Most metals' empty p shells aren't projected on, so their neighbours' counts and shares take in part of that weight."], "structure": {"cell": {"a": 7.374, "b": 4.367, "c": 9.447, "beta": 110.86}, "sites": [["Ti", "2e", 0.0222, 0.25, 0.3795], ["Ti", "2e", 0.2971, 0.25, 0.9874], ["Ti", "2e", 0.869, 0.25, 0.7975], ["Rh", "2e", 0.1712, 0.25, 0.673], ["Rh", "2e", 0.342, 0.25, 0.3009], ["Rh", "2e", 0.573, 0.25, 0.8643], ["Rh", "2e", 0.6506, 0.25, 0.1756], ["Rh", "2e", 0.7526, 0.25, 0.5036], ["Rh", "2e", 0.9563, 0.25, 0.0835], ["Al", "2e", 0.4547, 0.25, 0.5839]], "relaxed_in": "r²SCAN", "starting_structure": "a calculated one from the Alexandria database"}, "values": {"filled_shells": {"Ti 3d": {"electrons_per_atom": 2.7, "centre_eV": -2.67, "lower_mark_eV": -4.8, "upper_mark_eV": -0.6}, "Rh 4d": {"electrons_per_atom": 8.3, "centre_eV": -3.03, "lower_mark_eV": -4.9, "upper_mark_eV": -1.1}, "Al 3p": {"electrons_per_atom": 2.2, "centre_eV": -3.88, "lower_mark_eV": -6.5, "upper_mark_eV": -0.8}}, "states_at_the_fermi_level_per_eV_per_atom": 0.55, "mean_states_per_eV_per_atom_in_ranges_from_the_fermi_level": {"−1.5 to 0 eV": 0.78, "−0.3 to 0 eV": 0.63, "0 to 0.3 eV": 0.49, "0 to 1.5 eV": 0.85}, "shares_at_the_fermi_level_percent": {"Rh 4d": 63, "Ti 3d": 23, "Al 3p": 3, "the rest": 11}, "states_at_the_fermi_level_per_eV_per_atom_of_its_element": {"Ti 3d": 0.43, "Rh 4d": 0.57, "Al 3p": 0.16}}, "ground_state": {"method": "r²SCAN", "program": "our DFT code", "energy_above_hull_meV_per_atom": 68, "magnetic_order": "none"}, "notes_on_the_results": {"notes": ["Within 1.5 eV of the Fermi level the density of states, per eV and atom and averaged over about 0.1 eV, is highest (1.33) at +1.15 eV. Within 1.5 eV of the Fermi level it is lowest (0.45) at +0.35 eV."]}, "run_times": {"this_property": ["Our DFT code, r²SCAN single point with density of states (20 atoms, 160 k-points, 1,200-point k-mesh for the density of states): 2.6 min on 16 vCPUs (Intel Xeon)."]}}